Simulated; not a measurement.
{"formula": "Cs2AuHCl6", "space_group": "I4/mmm", "property": "refractive index and optical absorption", "method": {"name": "r²SCAN+rVV10 by independent particles, moved to HSE06's gap, without excitons, local fields, phonons or spin–orbit coupling", "program": "dft", "known_error": "In our tests on 54 crystals with direct gaps over 1.2 eV, it missed the refractive index measured below the gap by 3% on average, while Abbe numbers were about a quarter too high, and absorption near the edge was often only half the measured."}, "notes": ["If p, d or f levels of Au form a band edge, spin–orbit coupling mixes them, which can brighten a weak or forbidden transition, though not one that parity forbids.", "If this gap lies between the filled and the empty d levels of Au, excitations within that shell can absorb light far below it.", "The onsets share the error of HSE06's gap. In our one test on a compound with trivalent Cu, Ag or Au, the mixed-valent AgO, HSE06's gap was a few tenths of an eV narrower than the measured one, though it often overstates other metals' gaps between d levels.", "Coordinates of k are in the reciprocal axes of the conventional cell.", "The remaining notes are on the crystal's structure and ground state.", "In our tests on compounds of Rh, Ir, Pd, Pt or Au with oxygen or a halogen, the gap in r²SCAN+rVV10 was typically 30 to 50% narrower than HSE06's, which may itself be too wide."], "values": {"refractive_index_at_long_wavelengths": 1.91, "electronic_permittivity": 3.67, "refractive_index_at_589_nm": 2.03, "refractive_index_at_589_nm_by_polarisation": {"across c": 2.12, "along c": 1.81}, "birefringence_at_long_wavelengths": 0.208, "birefringence_at_589_nm": 0.311, "abbe_number": 8.2, "onset_of_direct_absorption_at_1_per_μm_eV": 2.96, "onset_above_band_gap_eV": 0.21, "onset_of_direct_absorption_at_10_per_μm_eV": 3.2, "direct_absorption_at_589_nm_per_μm": 0, "efficiency_of_an_ideal_solar_cell_0.5_μm_thick_by_direct_absorption_percent": 5.1}, "structure": {"cell": {"a": 7.546, "c": 9.658}, "sites": [["Cs", "4d", 0, 0.5, 0.25], ["Au", "2a", 0, 0, 0], ["H", "2b", 0, 0, 0.5], ["Cl", "4e", 0, 0, 0.3378], ["Cl", "8h", 0.2157, 0.2157, 0]], "relaxed_in": "r²SCAN+rVV10", "starting_structure": "a calculated one, made by putting other elements into a structure from the Materials Project or the Crystallography Open Database and relaxing it with the learned potential PET-OMat"}, "ground_state": {"method": "r²SCAN+rVV10", "program": "dft", "energy_above_hull_meV_per_atom": 0, "magnetic_order": "none"}, "notes_on_the_results": {"notes": ["Every transition is moved up by 0.85 eV, which makes the least direct gap 2.79 eV, as in HSE06. The band gap in HSE06 is 2.75 eV, and without phonons nothing is absorbed between the two.", "The transition across r²SCAN+rVV10's least direct gap, at the zone-boundary point k = (0.5, 0.5, 0), is forbidden or nearly so: its Kane energy 2|p|²/m is under 0.01 eV. The first transition at that point whose mean Kane energy is 1 eV or more lies 0.38 eV higher.", "The polarisations' onsets lie close together: their spread, from where one reaches 1 per μm to where all do, is 0.01 eV.", "Up to 10 eV, the mean ε₂, smoothed by 0.1 eV, has peaks of 5.7 at 3.4 eV, 0.86 at 4.3 eV, 6.1 at 5.8 eV and 3.9 at 7.3 eV.", "Sunlight (AM1.5G) offers 3.5 mA/cm² above the band gap of 2.75 eV, of which a film 500 nm thick on a mirror, with no reflection at its front, absorbs 2.3. With only the radiative loss of a perfect absorber with that gap, a film's efficiency would be 5.1%.", "In hindsight, the test on AgO probably shows no error of HSE06's."]}, "run_times": {"this_property": ["HSE06 single point with band energies (10 atoms, 45 k-points, bands at 5 k-points): 20 s on 16 vCPUs (AMD EPYC).", "r²SCAN+rVV10 single point with independent-particle optics (10 atoms, 75 k-points, 90 bands, k·p interpolation between the k-points): 20 s on 4 vCPUs (AMD EPYC).", "r²SCAN+rVV10 single point with independent-particle optics (10 atoms, 75 k-points, 1 k-point for the optics, 19 empty bands): 11 s on 4 vCPUs (AMD EPYC).", "Together these used 7.4 vCPU-minutes."]}}